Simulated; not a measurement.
{"formula": "BaMo2O2(P2O7)2", "space_group": "P2_1/c", "property": "altermagnetism and spin splitting", "method": {"name": "r²SCAN+U (U = 2.7 eV on Mo)", "program": "dft", "known_error": "Its classing of a given order agreed with a second analysis for all 137 antiferromagnets in our tests, so it is as sure as the calculated order and structure."}, "notes": ["These values belong to the calculated collinear order, which may well not be the real one, and another order would have others.", "The remaining notes are on the crystal's structure and ground state.", "A real form can lie above another if it is made at high pressure or temperature. DFT can also misrank two forms, as r²SCAN puts rutile above anatase, and hcp Co above bcc.", "The gap in r²SCAN+U may be too narrow, but a U on Mo or W can also open a gap in a crystal that is really a metal.", "r²SCAN+U can choose the wrong magnetic order, or give one to a crystal that really has none.", "A U can give moments to a compound with one d electron that really has none, as it does the metal SrVO₃, and VO₂, whose ions really pair."], "caution": "Some of these results are doubtful; see the notes after them.", "structure": {"cell": {"a": 6.482, "b": 12.419, "c": 9.184, "beta": 123.85}, "sites": [["Ba", "2a", 0, 0, 0], ["Mo", "4e", 0.4601, 0.1895, 0.6601], ["P", "4e", 0.1238, 0.6931, 0.9338], ["P", "4e", 0.3447, 0.5556, 0.2499], ["O", "4e", 0.1547, 0.211, 0.6627], ["O", "4e", 0.1802, 0.5297, 0.3086], ["O", "4e", 0.1824, 0.5863, 0.0459], ["O", "4e", 0.1884, 0.6719, 0.8001], ["O", "4e", 0.2753, 0.7165, 0.5594], ["O", "4e", 0.326, 0.1542, 0.4516], ["O", "4e", 0.4664, 0.1474, 0.1517], ["O", "4e", 0.4938, 0.5387, 0.7419]], "relaxed_in": "r²SCAN+U (U = 2.7 eV on Mo)", "starting_structure": "a measured one from the Crystallography Open Database"}, "values": {"is_altermagnet": false, "largest_spin_moment_within_a_sphere_μB": 0.43, "best_other_order_less_best_altermagnet_meV_per_magnetic_atom": -0.2}, "ground_state": {"method": "r²SCAN+U", "program": "dft", "energy_above_hull_meV_per_atom": 6, "magnetic_order": "antiferromagnetic", "kind_of_order_is_decided_in_this_method": false}, "notes_on_the_results": {"notes": ["In the calculated order, spins are parallel out to 5.67 Å, and opposed in all of the Mo–Mo pairs at 5.72 Å and in all at 6.37 Å. The real crystal's pattern can be another.", "It isn't an altermagnet, since an inversion takes one spin's atoms to the other's, which makes the two spins' bands the same at every k-point. Of the orders that were searched, the best altermagnet lies within 0.5 meV per Mo of it, which is too close to rank. That compares the best order of each sort on the structure and k-points of the search's rougher runs, and so leaves out what each gains by relaxing.", "The remaining notes are on the crystal's structure and ground state.", "The crystal lies 6 meV per atom above another structure of this formula, one from the Materials Project in space group P2_1/c too but with its atoms arranged differently.", "The magnetic order is undecided, since the lowest states are too close to rank with confidence.", "The gap depends on the order: in r²SCAN+U and on the same k-points, another state, with a net moment of 1.0 μB per formula unit, has a gap that is 0.06 eV narrower."]}}